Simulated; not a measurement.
{"formula": "RhAsCl2", "space_group": "P3m1", "property": "band gap", "method": {"name": "HSE06, without phonons or spin–orbit coupling, but for the values that name the coupling", "program": "dft", "known_error": "In our tests on 13 compounds of Ru, Rh or Os without moments, to which it gave under 2.3 eV, HSE06's gap was always wider than the measured one, by 0.35 eV on average."}, "notes": ["HSE06's band edges were sought on its k-mesh, at points where the ground state's bands lie at or near their edges, and where its own levels pointed to a narrower gap. So a place that symmetry doesn't fix is usually taken from those bands, and is only rough.", "Coordinates of k are in the reciprocal axes of the conventional cell."], "structure": {"cell": {"a": 3.598, "c": 7.644}, "sites": [["Rh", "1a", 0, 0, 0], ["As", "1b", "1/3", "2/3", 0.1436], ["Cl", "1b", "1/3", "2/3", 0.4242], ["Cl", "1c", "2/3", "1/3", 0.8023]], "relaxed_in": "r²SCAN+rVV10", "starting_structure": "a calculated one from the Alexandria database"}, "values": {"band_gap_eV": 2.46, "gap_type": "indirect", "valence_top_at": "near k = (0.3, 0, 0.23)", "conduction_bottom_at": "H", "least_direct_gap_eV": 2.87, "least_direct_gap_at": "H", "band_gap_with_spin_orbit_eV": 2.39}, "ground_state": {"method": "r²SCAN+rVV10", "program": "dft", "energy_above_hull_meV_per_atom": 1, "band_gap_eV": 1.62, "magnetic_order": "none"}, "notes_on_the_results": {"notes": ["The gap with spin–orbit coupling is HSE06's, less the 0.07 eV that the coupling takes from the gap in r²SCAN on this structure."]}, "run_times": {"this_property": ["HSE06 single point with band energies (4 atoms, 144 k-points, bands at 6 k-points): 18 s on 16 vCPUs (Intel Xeon).", "r²SCAN single point, 2 runs (4 atoms): 6 s (144 k-points) and 9 s (540 k-points) on 4 vCPUs (Intel Xeon).", "r²SCAN single point with band energies, 3 runs (4 atoms, 144 k-points): from 6 s (bands at 15 k-points) to 11 s (bands at 102 k-points) on 4 vCPUs (Intel Xeon), summing to 25 s.", "r²SCAN+SOC single point with band energies (4 atoms, 144 k-points, with a search for the band edges over many further k-points): 7 s on 16 vCPUs (Intel Xeon).", "Together these used 9.3 vCPU-minutes.", "Of these, the runs added for a study of the band edges with spin–orbit coupling (methods run: r²SCAN, r²SCAN+SOC) used 4.5 vCPU-minutes.", "A calculation may also rest on runs that weren't added for it."]}}